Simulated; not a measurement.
{"formula": "Ni12Pt2Ge7", "space_group": "P-6", "property": "Bader charges", "method": {"name": "r²SCAN, with Bader's analysis of the density", "program": "our DFT code", "known_error": "In our tests on over 100 crystals, our DFT code's and VASP's mean charges of an element differed by 0.01 e in the median, and by about 0.3 e at most, in perchlorates, where our DFT code's match a calculation with all the electrons."}, "notes": ["Sites are numbered by element in the order of the structure's list, and are given only where an element's atoms differ by 0.05 e or more.", "A Bader charge is not an oxidation state: in a salt it's usually smaller, and in an alloy it also counts how the atoms share the space.", "Our own script averages the atoms' charges, and gives any maximum of the density on a bond between two like atoms of a non-metal or metalloid to those atoms.", "Electrons between the atoms, as in an electride, count as an atom's unless the density has a maximum there.", "The values leave out spin–orbit coupling."], "structure": {"cell": {"a": 10.087, "c": 2.913}, "sites": [["Ni", "3j", 0.1193, 0.4112, 0], ["Ni", "3j", 0.409, 0.2446, 0], ["Ni", "3k", 0.0479, 0.7908, 0.5], ["Ni", "3k", 0.5145, 0.1007, 0.5], ["Pt", "1a", 0, 0, 0], ["Pt", "1d", "1/3", "2/3", 0.5], ["Ge", "1e", "2/3", "1/3", 0], ["Ge", "3j", 0.0868, 0.624, 0], ["Ge", "3k", 0.2468, 0.0426, 0.5]], "relaxed_in": "r²SCAN", "starting_structure": "a calculated one from the Alexandria database"}, "values": {"mean_charges_e": {"Ni": -0.03, "Pt": -0.51, "Ge": 0.2}, "charges_of_unlike_sites_e": {"Ni1": -0.01, "Ni2": -0.1, "Ni3": -0.02, "Ni4": 0.02, "Ge1": 0.08, "Ge2": 0.21, "Ge3": 0.22}, "mean_basin_volumes_Å3": {"Ni": 11.1, "Pt": 17.7, "Ge": 12.6}}, "ground_state": {"method": "r²SCAN", "program": "our DFT code", "energy_above_hull_meV_per_atom": 50, "magnetic_order": "none"}, "run_times": {"this_property": ["Our DFT code, r²SCAN single point with Bader charges (21 atoms, 425 k-points): 86 s on 16 vCPUs (Intel Xeon)."]}}